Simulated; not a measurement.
{"title": "A matched pair for the selective deposition of Ru: Ru(EtCp)₂, with MeSO₃H as the inhibitor, on Cu(111) and on SiOCH", "precursor": "Ru(EtCp)₂ [bis(ethylcyclopentadienyl)ruthenium]", "inhibitor": "MeSO₃H [methanesulfonic acid]", "co-reactant": "H₂ [hydrogen]", "series": ["Selective deposition: Ru(EtCp)₂ [bis(ethylcyclopentadienyl)ruthenium], after each inhibitor, on two surfaces. The first is bare Cu(111), and the second is methylated amorphous SiO₂ (a model of SiOCH), with 2.8 Si–CH₃ and 1.4 OH per nm²"], "method": "Plane-wave PAW DFT, on periodic slabs. Learned potentials quenched any glass and proposed the poses and paths, and r²SCAN+rVV10 refined the lowest, so it gives the structures, bond lengths and charges. The other functionals' energies are single points on those structures, with hybrids only where the slab has a gap. A lower pose or path may exist, and only a few sorts of first reaction were searched. On a layer those were up to three sorts at what is left of the surface, and one attack on the inhibitor.", "known_errors": "Such calculations failed our test of whether they predict a measured selectivity. A kinetic rule, which we fixed beforehand, turned their energies into a call of growth on one surface, on the other, or with no selectivity. It was right for 22 of 50 published cases (44%), where always saying “no selectivity” is right for 25. Of the 25 selective cases it got 6 and had 3 backwards, and it called 9 of the other 25 selective. Where all the functionals agreed it was right for 19 of 38. On 24 further cases it got 11, as does that same guess. This tests the slabs, the energies and that rule together, and says nothing of any one energy's accuracy. The simpler comparisons of rates that are given here weren't tested themselves, and neither they nor the methods' agreement should be read as a forecast of whether or where a film grows. Each surface is one small, ideal patch, which is taken to stay as it is. A rate is that of the most reactive site that was found, however scarce, so a face with few such sites can seem as reactive as one with many. Steps, grain boundaries, dirt, later reactions, the precursor's decomposition in the gas and the growth of nuclei are left out, so a ratio of first steps' rates isn't a film's selectivity. This method's transition states missed our check against measurements: r²SCAN+rVV10 put 18 of 19, mostly of small molecules on silicon and metals, lower against the gas than experiments do, and was off by 0.38 eV on average (76% of their mean size, or 3.7 decades in a rate at 250 °C), and rev-vdW-DF2 by 0.30 eV (59%). A second check judged r²SCAN+rVV10's mean errors by pass marks that we fixed beforehand. Its measurements are mostly of small molecules, and its desorptions mostly of weakly bound ones, near 200 K. The 55 free-energy barriers to desorption from metals were 22% off, mostly too high, which passes, but is no better than guessing one value for all (rev-vdW-DF2 was 30% off, mostly too low, and misses). Without Au and Ag r²SCAN+rVV10's error is 32%, which would miss. The 31 on bare oxides and graphite were 18% off, which passes (rev-vdW-DF2 was 29% off, and misses). The 20 prefactors of desorption were 1.5 decades off, mostly too high, which only just passes, but is no better than guessing one value for all. The 16 free-energy barriers to a first reaction on metals were 26% off, mostly too low, which misses (rev-vdW-DF2 was 26% off, mostly too low, and misses). The 14 free-energy barriers to a layer's decomposition on metals were 51% off, mostly too high, which misses, and is no better than guessing one value for all (rev-vdW-DF2 was 50% off, and misses). The worst was four times too high, in a perfect layer that left its fragments no free site, and 3 more layers gave no value. The 10 chances that a precursor reacts at a collision were 4.2 decades off, too high in 8, which misses, and is no better than guessing one value for all (rev-vdW-DF2 was 4.0 decades off, too high in 8, and misses). About half of those references are our estimates from the dose that saturates a face, whereas the calculation is for its best site. The 12 chances that H₂ or CH₄ reacts at a collision with a metal were 1.6 decades off, too high in 12, which passes (rev-vdW-DF2 was 1.0 decades off, too high in 10, and passes). The 43 full layers' densities were 27% off, which misses. On metals the outcome was right for 42 of 43 molecules that react on heating, and 18 of 27 that leave whole, which misses. Another 5 of its slowest cases hadn't ended. No rate was checked for a precursor of Mo, Ru or Hf, on a native oxide, or for any precursor on a layer. The SiOCH slab may not be in its lowest form. ", "definitions": "Energies are electronic ones, in eV, with no zero-point term. A binding energy, a top and a reaction energy count from the surface and the molecule apart, and are negative where they lie lower. A reaction's top is its highest saddle, or what stands in for one, and its products may lie higher still. Its barrier is that top above the whole molecule's bound state, as it's given. No barrier was searched between that state and the gas or a path's start, so the desorption barrier is taken as the binding's size. A reaction's values are those of the site where its path was followed, and its product may lie lower at another. A table of the fastest reaction's rates takes each method's own fastest at each temperature. But on a layer each reaction's way in from the gas was followed too, and gives the top where it's the harder step. A layer's loss counts from the intact layer, with any co-reactant apart. It's that of one of the better-held molecules, so a weaker one may go sooner, and the last ones later. A method that has no value for it is given r²SCAN+rVV10's in the fates. Those and the uptakes are a freshly dosed layer's, before any co-reactant. A star marks what is bound to the surface, and ·H a molecule or ligand that has taken up a hydrogen.", "rates": {"about": "Rates are by transition-state theory, from each named method's energies on r²SCAN+rVV10's structures, with a value for each temperature. The spread is the range of the methods' logarithms. rev-vdW-DF2 and optB88-vdW are close kin, so their agreement shows little. Gases are ideal, with their translation, rigid rotation, symmetry number and spin. Calculated vibrations are r²SCAN+rVV10's harmonic ones, of the whole molecule and of the surface's light atoms that it engages. A small imaginary one counts as real, and any under 50 cm⁻¹ is raised to that. Estimated vibrations come from a rule of ours, which turns a gas's rigid motions into soft vibrations and is fitted to calculated ones, so their prefactors are only typical ones. On 919 calculated states, most of them outside that fit, it misses the free energy's thermal part by 12% on average (about 13-fold in a rate at 280 °C), and by far more with bulky ligands, so it's shifted to match a like calculated state where there is one. For a bulky precursor that is bonded or reacting on an insulator's layer, that shift instead comes from fits of ours to how tightly its structure is held, made on about 4,000 calculated states. With each face left out in turn, they miss those states' thermal part by 5% on average (about threefold in a rate at 250 °C). They're less sure in the most crowded states, and at a top that is no saddle. On a conductor's layer the same fits are used, and are less sure, since they were made on insulators. They're corrected there by half of their mean miss on the clean face, for that precursor or else for others. Every site is taken to cover 0.2 nm², to match the calculated one, to ignore its neighbours and to trap each molecule that strikes it while it's empty. Desorption follows from that by detailed balance. “At once” marks a constant over kT/h, about 10¹³ s⁻¹, where this theory fails and no spread is given. A reaction's rate is how fast an unreacted site is converted for good, if that were its only reaction. A product can fall back until its by-product leaves, or until a further step uses it up, which is assumed to take a second. Only the time that a site spends unreacted is counted, so a rate can exceed that step's. A layer's group that leaves as a molecule counts as lost only once it's in the gas. An H atom that splits off an arriving molecule on a metal is assumed not to return. The rate includes the wait for a molecule, so it can't exceed the collisions, and methods that all reach that limit may still differ on the barrier. Tunnelling, other conformers and a weakly bound molecule's free gliding are left out, so the spread isn't the whole error. These are single steps on an ideal face, and not rates of growth.", "celsius": [150, 250, 350], "pressures_Pa": {"precursor": 10, "inhibitor": 100, "co-reactant": 100}}, "surfaces": {"Cu(111)": {"is": "bare Cu(111)", "work_function_eV": {"r²SCAN+rVV10": 4.93}}, "SiOCH": {"is": "methylated amorphous SiO₂ (a model of SiOCH), with 2.8 Si–CH₃ and 1.4 OH per nm²", "note": "This is one patch of 1.5 nm² of one glass, whose sites differ from each other and from other patches'. It has strained small rings, and hollows about 5 Å deep. Its methyls are all on top, where a real low-k film also has them inside, and often pores.", "slab's_band_edges_from_the_vacuum_eV": {"r²SCAN+rVV10": {"highest_filled": -7.73, "lowest_empty": -1.43}, "HSE06-D3(BJ)": {"highest_filled": -8.57, "lowest_empty": -1.24}}}}, "precursor_on_the_clean_surfaces": {"Cu(111)": {"cell": "0.88 nm², 64 atoms before the gas, 4×4 k-points and 510 eV", "whole_molecule": {"held_by": "no bond or hydrogen bond, going by distances", "shortest_distances_Å": {"its H to the face's Cu": 2.29}, "bader_charge_of_the_bound_molecule_e": -0.06, "binding_energy_eV": {"r²SCAN+rVV10": -1.11, "rev-vdW-DF2": -0.88, "optB88-vdW": -1.16, "spread": "0.28 eV (25%)"}, "vibrations": "calculated", "desorption": {"log10_prefactor_per_second_at_250_C": 16.8, "log10_rate_constant_per_second": {"r²SCAN+rVV10": [4.1, 6.6, 8.2], "rev-vdW-DF2": [6.8, 8.8, 10.0], "optB88-vdW": [3.6, 6.1, 7.8], "spread": [3.2, 2.7, 2.2]}}}, "fastest_reaction_by_r²SCAN+rVV10_at_250_C": {"equation": "Ru(EtCp)₂ → C₁₄H₁₇Ru* + H*, by C–H scission", "doubts": ["Some of these results are doubtful; see the notes after them."], "sort": "scission of one of its C–H bonds", "lengths_at_its_top_Å": {"C–H, parting": 1.61}, "bader_charge_of_the_gas's_atoms_at_its_end_e": -0.65, "reaction_energy_eV": {"r²SCAN+rVV10": -1.02, "rev-vdW-DF2": -0.47, "optB88-vdW": -0.62, "spread": "0.55 eV (54%)"}, "vibrations": "calculated and estimated", "log10_prefactor_per_second_at_250_C": 12.4, "notes_on_the_results": {"doubts": ["By r²SCAN+rVV10 at 250 °C its H could return within a second, so its rate holds only if that H is carried off.", "On its path the molecule comes near its periodic image, so the values include that contact."]}}, "other_reactions": [{"equation": "Ru(EtCp)₂ → Ru(EtCp)* + EtCp*", "doubts": ["Its top is the highest structure on the lowest way through all that DFT's search calculated, and may be no true saddle.", "Some of these results are doubtful; see the notes after them."], "r²SCAN+rVV10": {"reaction_energy_eV": -0.8}, "notes_on_the_results": {"doubts": ["At 250 °C its product mostly falls back.", "On its path the molecule comes near its periodic image, so the values include that contact."]}}]}, "SiOCH": {"cell": "1.45 nm², 109 atoms before the gas, 1×1 k-points and 540 eV", "whole_molecule": {"held_by": "no bond or hydrogen bond, going by distances", "shortest_distances_Å": {"its C to the face's H": 2.1}, "bader_charge_of_the_bound_molecule_e": 0.03, "binding_energy_eV": {"r²SCAN+rVV10": -0.84, "rev-vdW-DF2": -0.77, "optB88-vdW": -1.1, "HSE06-D3(BJ)": -0.97, "ωB97M-V": -0.9, "spread": "0.33 eV (39%)"}, "vibrations": "calculated", "desorption": {"log10_prefactor_per_second_at_250_C": 17.3, "log10_rate_constant_per_second": {"r²SCAN+rVV10": [8.6, 10.3, 11.4], "rev-vdW-DF2": [9.3, 10.9, 11.9], "optB88-vdW": [5.5, 7.8, 9.3], "HSE06-D3(BJ)": [7.0, 9.0, 10.3], "ωB97M-V": [7.8, 9.6, 10.8], "spread": [3.8, 2.6]}}}, "fastest_reaction_by_r²SCAN+rVV10_at_250_C": {"equation": "O–H* + Ru(EtCp)₂ → O–Ru(EtCp)* + EtCpH", "doubts": ["Some of these results are doubtful; see the notes after them."], "sort": "exchange of its EtCp with the face's O–H", "lengths_at_its_top_Å": {"O–H, parting": 1.24, "H–C, forming": 1.35, "Ru–O, forming": 2.17}, "reaction_energy_with_the_by_product_in_the_gas_eV": {"r²SCAN+rVV10": 1.98, "rev-vdW-DF2": 1.89, "optB88-vdW": 1.57, "HSE06-D3(BJ)": 1.96, "ωB97M-V": 2.02, "spread": "0.45 eV (23%)"}, "desorption_barrier_of_the_by_product_eV": {"r²SCAN+rVV10": 1.73, "rev-vdW-DF2": 1.62, "optB88-vdW": 1.71, "HSE06-D3(BJ)": 1.57, "ωB97M-V": 1.57, "spread": "0.16 eV (9%)"}, "vibrations": "calculated", "log10_prefactor_per_second_at_250_C": 12.2, "notes_on_the_results": {"doubts": ["A stretch of its way has no located saddle, and a higher one may lie there."]}}}}, "inhibitor_on_the_clean_surfaces": {"Cu(111)": {"cell": "0.88 nm², 64 atoms before the gas, 4×4 k-points and 540 eV", "whole_molecule": {"held_by": "1 bond between its O and the face's Cu", "shortest_distances_Å": {"its O to the face's Cu": 2.15}, "bader_charge_of_the_bound_molecule_e": -0.08, "binding_energy_eV": {"r²SCAN+rVV10": -0.71, "rev-vdW-DF2": -0.5, "optB88-vdW": -0.59, "spread": "0.21 eV (30%)"}, "vibrations": "calculated", "desorption": {"log10_prefactor_per_second_at_250_C": 16.6, "log10_rate_constant_per_second": {"r²SCAN+rVV10": [8.9, 10.4, 11.4], "rev-vdW-DF2": [11.4, 12.4, 13.1], "optB88-vdW": [10.4, 11.6, 12.4], "spread": [2.5, 2.0, 1.7]}}}, "fastest_reaction_by_r²SCAN+rVV10_at_250_C": {"equation": "MeSO₃H → O₃SMe* + H*, by O–H scission", "doubts": ["Some of these results are doubtful; see the notes after them."], "sort": "scission of its O–H bond", "lengths_at_its_top_Å": {"O–H, parting": 1.3}, "bader_charge_of_the_gas's_atoms_at_its_end_e": -1.02, "vibrations": "calculated", "log10_prefactor_per_second_at_250_C": 12.7, "notes_on_the_results": {"doubts": ["By r²SCAN+rVV10 at 250 °C its H could return within a second, so its rate holds only if that H is carried off.", "Its reaction energy is that of a lower form of the product, to which no way was calculated."]}}, "other_reactions": [{"equation": "MeSO₃H → CH₃O₃S* + H*, by C–H scission", "doubts": ["Some of these results are doubtful; see the notes after them."], "notes_on_the_results": {"doubts": ["Its reaction energy is that of a lower form of the product, to which no way was calculated."]}}]}, "SiOCH": {"cell": "1.45 nm², 109 atoms before the gas, 1×1 k-points and 540 eV", "whole_molecule": {"held_by": "1 hydrogen bond between its O and the face's H and 1 hydrogen bond between its H and the face's O", "shortest_distances_Å": {"its O to the face's H": 1.79, "its H to the face's O": 1.86}, "bader_charge_of_the_bound_molecule_e": -0.01, "binding_energy_eV": {"r²SCAN+rVV10": -0.98, "rev-vdW-DF2": -0.91, "optB88-vdW": -1.1, "HSE06-D3(BJ)": -1.06, "ωB97M-V": -1.0, "spread": "0.19 eV (19%)"}, "vibrations": "calculated", "desorption": {"log10_prefactor_per_second_at_250_C": 17.7, "log10_rate_constant_per_second": {"r²SCAN+rVV10": [7.2, 9.3, 10.6], "rev-vdW-DF2": [8.0, 9.9, 11.1], "optB88-vdW": [5.8, 8.1, 9.6], "HSE06-D3(BJ)": [6.3, 8.5, 9.9], "ωB97M-V": [7.0, 9.0, 10.4], "spread": [2.2, 1.8, 1.5]}}}, "fastest_reaction_by_r²SCAN+rVV10_at_250_C": {"equation": "OH* + MeSO₃H → O₃SMe* + H₂O", "doubts": ["Some of these results are doubtful; see the notes after them."], "sort": "condensation of its O–H with the face's O–H group", "lengths_at_its_top_Å": {"O–H, parting": 1.83, "Si–O, parting": 2.32, "H–O, forming": 0.97, "Si–O, forming": 1.69}, "reaction_energy_with_the_by_product_in_the_gas_eV": {"r²SCAN+rVV10": -0.25, "rev-vdW-DF2": -0.19, "optB88-vdW": -0.31, "HSE06-D3(BJ)": -0.32, "ωB97M-V": -0.31, "spread": "0.13 eV (52%)"}, "desorption_barrier_of_the_by_product_eV": {"r²SCAN+rVV10": 0.39, "rev-vdW-DF2": 0.38, "optB88-vdW": 0.45, "HSE06-D3(BJ)": 0.4, "ωB97M-V": 0.37, "spread": "0.08 eV (21%)"}, "vibrations": "calculated", "log10_prefactor_per_second_at_250_C": 12.3, "notes_on_the_results": {"doubts": ["Another proposed path, which might be lower, came to nothing in DFT.", "A stretch of its way has no located saddle, and a higher one may lie there.", "One of its bonds parts where no saddle was located, so its saddle is that of another stage."]}}, "other_reactions": [{"equation": "MeSO₃H → O₃SMe* + H*, by O–H scission, opening one of the face's Si–O bonds", "notes_on_the_results": {"doubts": ["At 250 °C its product mostly falls back."]}}]}}, "inhibitor_layers": {"Cu(111)": {"form": "a layer of CH₃SO₃ from MeSO₃H, held by O–Cu bonds (MeSO₃H → CH₃SO₃* + ½ H₂)", "molecules_in_the_cell": 8, "molecules_per_nm2": 5.4, "height_Å": 4.7, "bonds_to_the_face": {"O–Cu": {"for_each_molecule": 2.5, "mean_Å": 2.07}}, "share_of_the_face_hidden_from_above": 0.98, "widest_opening_from_above_Å": 0.8, "widest_opening_with_one_missing_Å": 2.4, "energy_of_adding_the_first_eV": {"r²SCAN+rVV10": -1.39, "rev-vdW-DF2": -0.95, "optB88-vdW": -1.07, "spread": "0.44 eV (32%)"}, "loss_by_heat": {"equation": "CH₃O₃S* → CH₃O₂S* + O*", "doubts": ["An acid's layer on a metal may also decompose by C–H scission, which wasn't searched, and so may go far sooner than this.", "Some of these results are doubtful; see the notes after them."], "reaction_energy_eV": {"r²SCAN+rVV10": 0.86, "rev-vdW-DF2": 0.8, "optB88-vdW": 0.75, "spread": "0.11 eV (13%)"}, "vibrations": "calculated and estimated", "log10_rate_of_crossing_its_top_per_molecule_per_second": {"r²SCAN+rVV10": [-7.8, -3.8, -1.0], "rev-vdW-DF2": [-4.9, -1.4, 1.0], "optB88-vdW": [-4.7, -1.2, 1.1], "spread": [2.6, 2.1]}, "notes_on_the_results": {"doubts": ["By r²SCAN+rVV10 at 250 °C its product mostly falls back, so its rate of crossing is an upper limit on its decomposing by this path.", "In CH₃O₃S* → CH₃O₂S* + O* nothing was followed to the gas. Its products lie where the path ended, which may be far above their lowest places. So the molecule may decompose nearly as fast as it crosses that top."]}}}, "SiOCH": {"form": "a layer of CH₃SO₃ from MeSO₃H, held by O–Si bonds, in place of some of the face's OH (MeSO₃H + OH* → CH₃SO₃* + H₂O)", "doubts": ["Some of these results are doubtful; see the notes after them."], "molecules_in_the_cell": 1, "molecules_per_nm2": 0.7, "height_Å": 2.0, "bonds_to_the_face": {"O–Si": {"for_each_molecule": 1.0, "mean_Å": 1.66}}, "share_of_the_face_hidden_from_above": 0.16, "widest_opening_from_above_Å": 11.2, "face's_protons_left_in_the_cell": {"O–H": 1}, "energy_of_adding_the_first_eV": {"r²SCAN+rVV10": -0.25, "rev-vdW-DF2": -0.2, "optB88-vdW": -0.32, "HSE06-D3(BJ)": -0.31, "ωB97M-V": -0.31, "spread": "0.12 eV (48%)"}, "loss_by_H₂": {"equation": "CH₃O₃S* + H₂ → MeSO₃H + H*", "reaction_energy_with_the_by_product_in_the_gas_eV": {"r²SCAN+rVV10": 1.34, "rev-vdW-DF2": 1.17, "optB88-vdW": 1.35, "HSE06-D3(BJ)": 1.26, "ωB97M-V": 1.33, "spread": "0.18 eV (13%)"}, "vibrations": "calculated", "log10_rate_per_molecule_per_second": {"r²SCAN+rVV10": [-18.7, -14.6, -11.8], "rev-vdW-DF2": [-17.6, -13.7, -11.0], "optB88-vdW": [-18.4, -14.3, -11.5], "HSE06-D3(BJ)": [-17.5, -13.6, -11.0], "ωB97M-V": [-19.4, -15.1, -12.2], "spread": [1.9, 1.5, 1.2]}}, "notes_on_the_results": {"doubts": ["The layer that we call full hides 16% of the face, not counting the face's own groups, and has an opening 11.2 Å wide. Molecules in another form might fill that."]}}}, "precursor_on_a_full_layer": {"Cu(111)": {"cell": "1.48 nm², with 172 atoms in the slab and its layer, 2×2 k-points and a cutoff of 540 eV", "not_searched": ["The products of scission of its Ru–EtCp bond didn't keep their bonds as DFT relaxed them.", "The products of scission of one of its C–H bonds didn't keep their bonds as DFT relaxed them."], "whole_molecule": {"held_by": "no bond or hydrogen bond, going by distances", "shortest_distances_Å": {"its H to an inhibitor's O": 2.25}, "height_of_its_Ru_above_the_undisturbed_layer's_highest_heavy_atom_Å": 3.7, "bader_charge_of_the_bound_molecule_e": 0.01, "binding_energy_eV": {"r²SCAN+rVV10": -0.66, "rev-vdW-DF2": -0.58, "optB88-vdW": -0.84, "spread": "0.26 eV (39%)"}, "vibrations": "estimated", "desorption": {"log10_prefactor_per_second_at_250_C": 18.2, "log10_rate_constant_per_second": {"r²SCAN+rVV10": [11.7, 13.0, "at once"], "rev-vdW-DF2": [12.6, "at once", "at once"], "optB88-vdW": [9.5, 11.2, 12.3], "spread": [null, null]}}}, "notes_on_the_results": {"doubts": ["The search met a form of the layer that lies 0.16 eV below the one that it was given, and its energies count from that."]}}, "SiOCH": {"cell": "1.45 nm², with 115 atoms in the slab and its layer, 1×1 k-points and a cutoff of 540 eV", "whole_molecule": {"held_by": "no bond or hydrogen bond, going by distances", "shortest_distances_Å": {"its H to the face's O": 2.53}, "height_of_its_Ru_above_the_undisturbed_layer's_highest_heavy_atom_Å": 1.2, "bader_charge_of_the_bound_molecule_e": 0.01, "binding_energy_eV": {"r²SCAN+rVV10": -0.66, "rev-vdW-DF2": -0.59, "optB88-vdW": -0.87, "HSE06-D3(BJ)": -0.77, "ωB97M-V": -0.76, "spread": "0.28 eV (42%)"}, "vibrations": "estimated", "desorption": {"log10_prefactor_per_second_at_250_C": 18.2, "log10_rate_constant_per_second": {"r²SCAN+rVV10": [11.7, 13.0, "at once"], "rev-vdW-DF2": [12.5, "at once", "at once"], "optB88-vdW": [9.2, 11.0, 12.1], "HSE06-D3(BJ)": [10.4, 11.9, 12.9], "ωB97M-V": [10.6, 12.0, 13.0], "spread": [3.3, null, null]}}}, "fastest_reaction_by_r²SCAN+rVV10_at_250_C": {"equation": "O–H* + Ru(EtCp)₂ → O–Ru(EtCp)* + EtCpH", "sort": "exchange of its EtCp with the face's O–H", "lengths_at_its_top_Å": {"O–H, parting": 1.26, "H–C, forming": 1.35, "Ru–O, forming": 2.14}, "desorption_barrier_of_the_by_product_eV": {"r²SCAN+rVV10": 1.41, "rev-vdW-DF2": 1.38, "optB88-vdW": 1.44, "HSE06-D3(BJ)": 1.24, "ωB97M-V": 1.26, "spread": "0.20 eV (14%)"}, "vibrations": "estimated", "log10_prefactor_per_second_at_250_C": 12.8}}}, "precursor_on_a_layer_with_one_molecule_missing": {"Cu(111)": {"cell": "1.48 nm², with 164 atoms in the slab and its layer, 2×2 k-points and a cutoff of 540 eV", "not_searched": ["The products of an attack at the O that anchors the inhibitor, with a ligand going to the face's Cu didn't keep their bonds as DFT relaxed them."], "whole_molecule": {"held_by": "no bond or hydrogen bond, going by distances", "shortest_distances_Å": {"its C to an inhibitor's H": 2.42}, "height_of_its_Ru_above_the_undisturbed_layer's_highest_heavy_atom_Å": 2.7, "bader_charge_of_the_bound_molecule_e": 0.04, "binding_energy_eV": {"r²SCAN+rVV10": -0.84, "rev-vdW-DF2": -0.72, "optB88-vdW": -1.01, "spread": "0.29 eV (35%)"}, "vibrations": "estimated", "desorption": {"log10_prefactor_per_second_at_250_C": 18.2, "log10_rate_constant_per_second": {"r²SCAN+rVV10": [9.6, 11.2, 12.3], "rev-vdW-DF2": [11.0, 12.4, "at once"], "optB88-vdW": [7.5, 9.6, 11.0], "spread": [3.5, 2.8, null]}}}, "fastest_reaction_by_r²SCAN+rVV10_at_250_C": {"equation": "Ru(EtCp)₂ → C₁₄H₁₇Ru* + H*, by C–H scission", "doubts": ["Some of these results are doubtful; see the notes after them."], "sort": "scission of one of its C–H bonds", "lengths_at_its_top_Å": {"C–H, parting": 1.82}, "reaction_energy_eV": {"r²SCAN+rVV10": 0.28, "rev-vdW-DF2": 0.69, "optB88-vdW": 0.43, "spread": "0.41 eV (146%)"}, "vibrations": "estimated", "log10_prefactor_per_second_at_250_C": 12.9, "notes_on_the_results": {"doubts": ["By r²SCAN+rVV10 at 250 °C its H could return within a second, so its rate holds only if that H is carried off.", "The search met a form of the layer that lies 0.38 eV below the one that it was given, and its energies count from that.", "The search moved inhibitors by up to 2.2 Å across the face, and the energies include that. No barrier to those moves was calculated, so the layer may block more than this shows."]}}, "notes_on_the_results": {"doubts": ["The search met a form of the layer that lies 0.38 eV below the one that it was given, and its energies count from that."]}}, "SiOCH": "The cell holds one molecule, so this is the clean surface."}, "comparison": {"about": "These are calculated steps on ideal slabs, and no forecast of whether or where a film grows, even where the methods agree. A rule that we built on such steps called 22 of 50 published cases of selective deposition rightly (44%), where always saying “no selectivity” gets 25. What follows comes from the same states as the rates above. The precursor's uptake is how often an empty site gains it for at least a second. Where the bound molecule stays that long, every collision is assumed to count, less any that a calculated saddle before that state turns back. Otherwise it's the collisions times the chance of its likeliest reaction that leaves its central atom there. It has a range where a product can fall back or carry that atom off, or where the whole molecule, if it ignored its neighbours, would fill most sites but leaves within a second, as the further step that uses that state up takes a second or no time. Where r²SCAN+rVV10 has a by-product leave within that second, its calculated exit is the further step, and gives no range. By our own criterion the inhibitor stays where a lone molecule takes the layer's form within 100 s at 100 Pa, and then can't return to the gas within a second. A form that loses an H to a metal, or an acidic one to a bare metallic nitride's N or a metal's adsorbed O (whose hop to the metal is assumed), stays instead unless it's over 0.2 eV uphill in free energy, with that H adsorbed or gone as H₂ at 0.1 Pa, and always where we lack the H's energy. The layer is then taken to be complete, unless heat removes one of its molecules, or takes one over the top of a scission on a metal (other than a β hydrogen's), within a second, which may only thin it, and the precursor then has no rate. Nor has it where a form that wouldn't last crosses such a top, or loses one of two fragments other than H, sooner than it returns to the gas. Otherwise, where no form stays the surface is taken to be clean, though a few molecules may still break there, and where only another form does, whose layer wasn't calculated, the precursor has no rate. A layer is full by our own cut-off on what a further molecule gains, and a missing molecule's site is as it was before the inhibitor came. Further bonds, cross-links and reactions of a molecule's leftover ligands are left out, and only a few sorts of loss were searched. A form that has given off a by-product is assumed not to return, though on a hydroxylated oxide it might, by taking a neighbouring OH's proton.", "the_inhibitor's_fate": {"Cu(111)": {"note": "These leave out a possible way of decomposing, which wasn't searched.", "r²SCAN+rVV10": ["stays", "stays", "stays"], "rev-vdW-DF2": ["stays but may not fill its layer", "stays but may not fill its layer", "thins or decomposes"], "optB88-vdW": ["stays", "stays", "thins or decomposes"]}, "SiOCH": {"note": "These leave out its decomposition, which has no calculated rate.", "r²SCAN+rVV10": ["stays", "stays", "stays"], "rev-vdW-DF2": ["stays", "stays", "stays"], "optB88-vdW": ["stays", "stays", "stays"], "HSE06-D3(BJ)": ["stays", "stays", "stays"], "ωB97M-V": ["stays", "stays", "stays"]}}, "log10_of_the_precursor's_uptake_on_Cu(111)_over_that_on_SiOCH": {"without the inhibitor": {"r²SCAN+rVV10": ["16.4 to 22.8", 15.8, 12.6], "rev-vdW-DF2": ["12.1 to 15.0", 11.2, 8.9], "optB88-vdW": ["9.4 to 18.1", 9.8, 7.6], "spread": [7.8, 6.0, 5.0]}}, "at_250_C": {"the inhibitor": "By r²SCAN+rVV10, on Cu(111) the inhibitor stays, and on SiOCH it stays. On Cu(111) the layer's form lasts only if the H that it loses is carried off. On Cu(111) the layer may decompose far sooner than calculated, by a scission that wasn't searched. On Cu(111) no rate is given for the layer's loss by H₂. On SiOCH the layer that we call full hides only 16% of the face, not counting any groups of the face's own. On SiOCH no rate is given for the layer's loss by heat.", "without the inhibitor": "By r²SCAN+rVV10, on Cu(111) the precursor is taken up by reacting (Ru(EtCp)₂ → C₁₄H₁₇Ru* + H*, by C–H scission), at about 10^1 s⁻¹. On Cu(111) that holds only if the H that it loses doesn't return. On SiOCH the precursor is taken up by reacting (O–H* + Ru(EtCp)₂ → O–Ru(EtCp)* + EtCpH), at under 10^-10 s⁻¹. On SiOCH part of that reaction's way has no calculated top, so the rate may be too high. Its calculated uptake is at least tenfold faster on Cu(111) by all 3 methods."}}, "run_times": {"about": "Measured hours of all the calculations that this pair draws on, most of which other records share. A card is a GPU.", "programs": ["dft", "dft", "PET-MAD-S 1.6.0", "dft-python", "simple-dftd3 1.7"], "r²SCAN+rVV10": {"core_hours": 1818.35, "card_hours": 0.04}, "rev-vdW-DF2": {"core_hours": 235.17}, "optB88-vdW": {"core_hours": 230.5}, "HSE06-D3(BJ)": {"core_hours": 2.58, "card_hours": 0.14}, "ωB97M-V": {"core_hours": 17.56, "card_hours": 0.33}, "searches, and other runs": {"core_hours": 949.31, "card_hours": 0.28}}}